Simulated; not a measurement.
{"formula": "FrLiS", "space_group": "P4/nmm", "property": "relaxed structure and formation energy", "method": {"name": "r²SCAN+rVV10", "program": "dft", "known_error": "On compounds with a large volume per atom in our tests, it missed measured formation enthalpies by 0.06 eV per atom and volumes by 1.7% on average."}, "notes": ["A learned potential took the relaxation's first steps, and DFT finished it. No distortion of lower symmetry was looked for, except any that an order of spins or orbitals brings, so the crystal may be unstable against one.", "The values with spin–orbit coupling rest on a further run, with no atom moved. All the others leave it out.", "The hull is built from a list of measured and predicted phases of these elements, in the same method. Most of those were relaxed by a learned potential and then loosely by DFT, which in a few left the potential's cell as it was.", "Our list of phases has no other structure of this formula, so none was compared.", "Nearly all the compounds of Fr from which the hull is built are copies of like elements' compounds, so a missing competing phase is likelier than usual.", "Francium has no stable isotope, so this crystal is radioactive.", "The gap in r²SCAN+rVV10 is typically 20 to 30% too narrow, by our tests."], "values": {"formation_energy_eV_per_atom": -1.365, "energy_above_hull_meV_per_atom": 0, "band_gap_eV": 2.88, "gap_is_direct": false, "least_direct_gap_eV": 2.89, "density_g_per_cm3": 5.41, "volume_Å3_per_atom": 26.81, "magnetic_order": "none", "formation_energy_with_spin_orbit_eV_per_atom": -1.371, "band_gap_with_spin_orbit_eV": 2.81, "least_direct_gap_with_spin_orbit_eV": 2.81, "dimensions_of_bonding": 3, "is_polar": false, "nearest_neighbours_Å": {"Li–S": 2.54, "Fr–S": 3.49}, "neighbours": {"Fr": "6 S (4 at 3.49, 1 at 3.99 and 1 at 4.16 Å), 4 Li at 3.54 Å and 4 Fr at 4.11 Å", "Li": "4 S at 2.54 Å [LiS₄ tetrahedron, angles 104 to 122°]", "S": "4 Li at 2.54 Å and 6 Fr (4 at 3.49, 1 at 3.99 and 1 at 4.16 Å)"}, "shortest_distances_of_other_pairs_Å": {"Li–Li": 3.14}, "lowest_mixture_of_other_formulas": [{"formula": "Fr2S", "space_group": "Pnma", "share_of_atoms": 0.5, "formation_energy_eV_per_atom": -1.187, "structure_is_by_analogy": true}, {"formula": "Li2S", "space_group": "Fm-3m", "share_of_atoms": 0.5, "formation_energy_eV_per_atom": -1.511, "structure_is_from": "the Materials Project"}], "energy_above_that_mixture_meV_per_atom": -16}, "structure": {"origin_choice": 2, "cell": {"a": 4.443, "c": 8.149}, "sites": [["Fr", "2c", 0.25, 0.25, 0.3374], ["Li", "2a", 0.75, 0.25, 0], ["S", "2c", 0.25, 0.25, 0.8484]], "relaxed_in": "r²SCAN+rVV10", "before_relaxation": {"source": "a guess, made by putting other elements into another crystal's structure, with its cell estimated from like compounds, by learned potentials and a fit to DFT's volumes", "space_group": "P4/nmm", "origin_choice": 2, "cell": {"a": 4.544, "c": 7.786}, "sites": [["Fr", "2c", 0.25, 0.25, 0.3417], ["Li", "2a", 0.75, 0.25, 0], ["S", "2c", 0.25, 0.25, 0.8387]]}}, "notes_on_the_results": {"notes": ["Through its 4 S, Li shares edges with 4 Li, and corners with 4 Li (Li–S–Li 122°). That count leaves out Fr.", "The strongest bonds, judged by their lengths, form a three-dimensional network, which would be layers without the Fr–S bonds of 4.16 Å or more.", "The formation energy is relative to bcc Fr (a calculated form, as the solid has never been made), bcc Li and orthorhombic S₈.", "The relaxed crystal is itself among the listed phases, one built by analogy with a form of CsNaS.", "No moments survive from a start with parallel spins.", "The band gap is indirect, from Z to Γ. The least direct gap lies at Γ."]}, "run_times": {"relaxation_and_ground_state": ["The learned potential PET-MAD, first guess at the structure, which DFT may not use (6 atoms): 11 s on 4 vCPUs (AMD EPYC).", "r²SCAN+rVV10 single point, 3 runs (6 atoms): from 7 s (75 k-points) to 29 s (75 k-points, spin-polarised) on 4 vCPUs (Intel Xeon), summing to 47 s.", "r²SCAN+rVV10 relaxation (6 atoms, 75 k-points, 5 steps): 44 s on 4 vCPUs (Intel Xeon).", "r²SCAN+rVV10 single point with band energies, 2 runs (6 atoms, 75 k-points): 11 s (bands at 64 k-points) and 13 s (bands at 22 k-points) on 4 vCPUs (Intel Xeon).", "r²SCAN+rVV10+SOC single point with band energies (6 atoms, 75 k-points, bands at 10 k-points): 34 s on 4 vCPUs (Intel Xeon).", "Together these used 11 vCPU-minutes."]}}